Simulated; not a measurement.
{"film": "amorphous In–Ga–Zn oxide (In:Ga:Zn = 2:1:2)", "defect": "a proton", "series": "Protons in whole cells of amorphous In–Ga–Zn oxides, from film to film", "method": "Plane-wave PAW DFT in our DFT code, at the one k-point (¼, ¼, ¼) and at the film's own fixed lattice. r²SCAN found the structures, with the middle of a smooth cutoff at 330 eV in the searches and then at 540 eV. HSE06, DD-PBE0 and HISS are single points at those structures, at 510 eV. DD-PBE0 has 1/ε∞ = 0.265 of exact exchange, by the film's calculated ε∞, and HISS is a double range-separated hybrid. An even number of electrons was relaxed without spin, and then tested for a lower magnetic state in r²SCAN, but not in the hybrids. \"HSE06, relaxed\" has each structure converged again in HSE06. The search alone was at the k-point (½, ½, ½). A site is named by the metals about its O in the perfect film. The proton was relaxed from three starts on every O, and from more on the lower ones, with no anneal of the film. The hydride was relaxed in holes throughout the cell, and again about the lowest. A minimum or a hop wasn't kept if its atoms that move over 0.5 Å are 20 or more, and form a chain across the cell, and so join their own images. A glass can relax for good when it's disturbed. So at low or limiting minima the defect was undone and the film relaxed, and any gain of over 0.05 eV was added back there, and at each minimum that is nearer to that film than to the first. That test can miss a gain, so a low site may still owe some of its depth to one. It can also find a gain that a form hadn't taken, which puts that form too high. At −1, H was also searched throughout the cell as a hydroxyl beside two electrons that metals trap, mostly by drawing two metals together as the O between them made way. That search was at (¼, ¼, ¼), and passed over any form whose undoing left the glass itself lower. Each such form has its own correction for images. It had no hops, so how fast it arises is unknown. Hops between those minima were then tried in rounds, the likeliest to carry the flow first, by nudged elastic bands or from guessed saddles, and each saddle was converged and relaxed down both sides. It gets the lesser of their gains, and lies no lower than either. A converged elastic band also joins its own ends, at its top, and a low one that failed to was run longer, with twice the images. A band can step over a narrow saddle or a gain, or pass through a minimum or a hop that spans the cell, and so may join its ends too low. The search paired only minima whose O lie within 3.5 Å in the perfect film, and tried at most two hops between two O. But the film can shift two O together, so a last stage also allowed pairs whose O lie further apart, and any hop that was guessed to be low. It tried those that were likely to lower the way across, in up to six rounds. The long-range barrier is the top of the lowest way that was found from a site to its own periodic image, over the cell's lowest site, without the zero-point energy. The diffusivity D is that of one defect in equilibrium on the whole periodic network, as the mean of three axes. The search aims at the lowest way in any direction, so D is often that of one channel, which repeats from cell to cell. Rates are from harmonic transition-state theory with quantum modes and no thermal expansion, times Skodje and Truhlar's tunnelling factor for a parabolic barrier. A prefactor is one saddle's rate divided by exp(−barrier/kT), so it includes the zero-point energy, which the barrier leaves out. Every method's rate has r²SCAN's prefactor, in which any other mode within 15 cm⁻¹ of zero counts as 15. The modes are the whole cell's, at the search's settings. A site's share of the time includes its vibrations' free energy, and a rate from the lowest site counts only for that site's share. Only the sites and saddles that matter most were converged at 540 eV, and have their own hybrids and modes. The rest keep the search's energies, moved as those moved on average, though a hybrid can reorder them by a few tenths of an eV. A linear fit of ours, of the hybrids' energies to interatomic distances, then picked any further minima of charge +1 that a hybrid might put under the lowest, and up to three of those were converged too. One was passed over if it lay in another relaxed film, or if its own or a neighbour's undoing showed a gain in r²SCAN, or by that fit one of over half its depth in a hybrid. No value is the fit's. It also picked saddles to converge, where their assumed heights made a hybrid's way across seem too low or too high. A step's free energy is never taken as lower than that of either end. Where unconverged minima more than halved D in that way, the weightiest were converged too. A missed hop would make D too low, and a missed deeper site too high. A real film also has rarer and deeper sites than one cell, and other defects that trap, so fewer defects should move more slowly there. A formation energy has the Fermi level at the same method's conduction edge, with the atoms at rest, counts O from ½O₂ and H from ½H₂, and has Kumagai and Oba's correction for a charge's images, as the mean over the cell's converged structures at that charge. The level is the Fermi level at which the lowest forms that were found at the two charges tie, wherever they lie in the cell. It's counted from that edge, so one in the gap is negative. D at the edge is for the Fermi level at the conduction edge, if the proton freely becomes the cell's lowest hydride or, where that was searched, its lowest hydroxyl beside two trapped electrons, which are assumed not to move. It counts H's own three modes in each. A hydride can in fact hop, which may raise it by several decades where the (+1/−1) level is in the gap, while a lower form at −1 would lower it. In, Ga and Zn count as bonded to O within 2.65, 2.35 and 2.5 Å, and to H within 2.45, 2.2 and 2.25. A bond to O is broken or made if it passes that by 0.15 Å on both sides.", "film's_making": "The film is modelled by 7 cubic, periodic and stoichiometric cells of 161 atoms, with no surface and no hydrogen of their own. A learned potential cooled each from a melt, at 10 K/ps from 1,900 to 700 K, at no pressure. 1 more of this film's cells was dropped for beginning to crystallise. r²SCAN relaxed the cells to zero pressure, though a cube keeps a shear stress of about 1 GPa, and aged them: it put a vacancy (neutral, and +2) or a proton at each O, or a hydride beside each metal atom, relaxed, undid that and relaxed again, and kept any form that was over 0.04 eV lower with no O–O or metal–metal bond. A wider search can still find lower ones. A sputtered or ALD film isn't made so, and its structure may differ.", "known_errors": "In six cells of different compositions, r²SCAN's search went on with more starts at every O and about 70% more hops, but within its limits on which minima it pairs. That moved the barrier by at most 0.04 eV (3%), and D at 300 °C by at most 0.4 of a decade. An anneal by a learned potential, of 32 ps at up to 900 K, then led to a deeper site in two, by 0.12 and 0.18 eV (9 and 15% of the barrier, and about a decade in D), or in all six, by up to 0.5, if changes that span the cell count. In 14 cells the lowest site and the two weightiest saddles were converged again in a cell eight times as large, in r²SCAN at the lower cutoff and with no new search. The heights of 27 saddles moved by 0.12 eV (root mean square; 9% of the mean barrier), and by up to 0.3, while 1 didn't converge. None of those cells was of lowered density. Some of a site's depth in a hybrid may be a gain of the film's that r²SCAN lacks. The remaining tests were of single hops in such films. At the full cutoff and with opposite finite differences, 12 hops' r²SCAN prefactors moved by 0.08 of a decade (root mean square; 20%), but the harmonic approximation itself wasn't tested. At the same structures, 31 r²SCAN barriers differed in VASP by 0.05 eV (root mean square; 6%). Against the RPA at the same structures, 36 barriers of defects with H were on average 12% lower in r²SCAN, and 7 to 8% in HSE06 and DD-PBE0, while HISS's scattered by 12%. For 24 of bare vacancies, the root mean square difference was 5% in HSE06 and DD-PBE0, 10% in r²SCAN and 14% in HISS.", "lab_check": "For H⁺ in crystalline In₂O₃, HSE06's diffusivity at 450 °C was 6 times the measured one, within our bar of 30 times, but its activation energy was 44% (0.21 eV) too high, which misses our bar of 25%. In amorphous InGaZnO₄, HSE06's diffusivity (a geometric mean of eight cells) was off from four measured ones by a factor of 12 (from the logarithms' root mean square), within the bar of 30, being about 12 times too low at 100 °C and 19 times too high at 400. Its activation energy was 54% (0.44 eV) over the slope through those four, which misses the bar of 25%, and the other methods' were 46 to 68% over. The search was widened after the first comparison, in which HSE06 had a factor of 14 and 61%. The four are from one study, by way of a later paper's figure, of films rich in H whose ratio we took to be 1:1:1, and don't lie on one line: deuterium's slope up to 200 °C is 0.89 eV, and H's from 300 °C is 1.29. In crystalline ZnO, where we set no bar as measured slopes disagree, HSE06's diffusivity at 300 °C was about 85 times two measured ones, which traps may lower. Models of films' anneals and transistors' drift that were built on like calculations have missed their tests against measurements.", "cell": {"name": "cell 4", "atoms": "In28 Ga14 Zn28 O91", "side_Å": 12.72, "film's_density_g/cm³": 6.03, "defects_per_cm³": "5e+20"}, "search": "411 relaxations and 371 tried hops (11 of them in the last stage) gave 368 minima and 224 saddles that were kept. Of those, 4 sites and 10 tops were converged at 540 eV and kept, which in r²SCAN at 300 °C have 99% of the defect's time and 73% of the resistance. The main ones are given.", "lowest_sites": [{"site": "O 82 (InGaZn2)", "hydrogen": [{"nearest_O_Å": 1.039, "next_O_Å": 1.49, "between_those_O_Å": 2.52, "nearest_O's_metals": "Ga at 1.83 Å (4 O), In at 2.17 Å (6 O)", "Bader_charge_e": 0.65}], "film's_change": {"furthest_move": "Zn by 1.93 Å", "move_over_0.5_Å": "3 Zn and 6 O", "bonds_broken": "2 In–O and 5 Zn–O", "bonds_made": "2 In–O and 4 Zn–O"}, "over_the_lowest_eV": {"r²SCAN": 0.0, "HSE06": 0.0, "DD-PBE0": 0.0, "HISS": 0.0, "HSE06, relaxed": 0.0}, "share_of_the_defect's_time_in_r²SCAN": {"100 °C": "18%", "400 °C": "6%"}, "notes": ["Here or in a minimum beside it the film itself has relaxed for good, for which 0.12 eV, from the search, was added to every method's energy."]}, {"site": "O 70 (InZn2)", "hydrogen": [{"nearest_O_Å": 1.034, "next_O_Å": 1.51, "between_those_O_Å": 2.54, "nearest_O's_metals": "Zn at 1.91 Å (4 O), Zn at 1.96 Å (4 O), In at 2.19 Å (6 O)", "Bader_charge_e": 0.65}], "film's_change": {"furthest_move": "Zn by 1.93 Å", "move_over_0.5_Å": "3 Zn and 6 O", "bonds_broken": "1 In–O and 4 Zn–O", "bonds_made": "2 In–O and 4 Zn–O"}, "over_the_lowest_eV": {"r²SCAN": 0.02, "HSE06": 0.04, "DD-PBE0": 0.04, "HISS": 0.07, "HSE06, relaxed": 0.04}, "share_of_the_defect's_time_in_r²SCAN": {"100 °C": "22%", "400 °C": "11%"}, "notes": ["Here or in a minimum beside it the film itself has relaxed for good, for which 0.12 eV, from the search, was added to every method's energy."]}, {"site": "O 75 (In2Zn)", "hydrogen": [{"nearest_O_Å": 1.01, "next_O_Å": 1.62, "between_those_O_Å": 2.61, "nearest_O's_metals": "In at 2.10 Å (5 O), In at 2.20 Å (6 O)", "Bader_charge_e": 0.63}], "film's_change": {"furthest_move": "Zn by 1.09 Å", "move_over_0.5_Å": "2 Zn and 2 O", "bonds_broken": "1 In–O and 2 Zn–O", "bonds_made": "1 Zn–O"}, "over_the_lowest_eV": {"r²SCAN": 0.09, "HSE06": 0.09, "DD-PBE0": 0.1, "HISS": 0.2, "HSE06, relaxed": 0.09}, "share_of_the_defect's_time_in_r²SCAN": {"100 °C": "41%", "400 °C": "55%"}}, {"site": "O 75 (In2Zn)", "hydrogen": [{"nearest_O_Å": 1.004, "next_O_Å": 1.66, "between_those_O_Å": 2.65, "nearest_O's_metals": "In at 2.10 Å (5 O), In at 2.19 Å (6 O)", "Bader_charge_e": 0.62}], "film's_change": {"furthest_move": "Zn by 1.09 Å", "move_over_0.5_Å": "1 Zn and 2 O", "bonds_broken": "1 Zn–O", "bonds_made": "1 Zn–O"}, "over_the_lowest_eV": {"r²SCAN": 0.1, "HSE06": 0.13, "DD-PBE0": 0.14, "HISS": 0.25, "HSE06, relaxed": 0.09}, "share_of_the_defect's_time_in_r²SCAN": {"100 °C": "19%", "400 °C": "27%"}, "notes": ["Converging it again in HSE06 moved an atom by 0.7 Å, to the same structure as another site, so the two count once in relaxed HSE06."]}], "lowest_way_across_in_r²SCAN": {"steps": 23, "sites": "O 150 (Zn3), O 94 (In3), O 134 (In2GaZn), O 75 (In2Zn), O 115 (In2Zn), O 156 (In3Zn), O 117 (In2Zn2), O 150 (Zn3)"}, "limiting_steps": [{"step": "the proton moves to another O", "top": "a saddle", "sites": ["InZn3", "InZn3"], "H_moves_Å": 3.4, "film's_change": {"furthest_move": "Zn by 0.82 Å", "move_over_0.5_Å": "2 Zn and 1 O", "bonds_broken": "1 In–O and 2 Zn–O", "bonds_made": "2 Zn–O"}, "hydrogen": [{"nearest_O_Å": 1.198, "next_O_Å": 1.21, "between_those_O_Å": 2.41, "nearest_O's_metals": "Zn at 1.99 Å (4 O), Zn at 2.02 Å (4 O), In at 2.13 Å (5 O)", "Bader_charge_e": 0.6}], "atoms_within_3.5_Å_of_the_moving_H_xyz": "H 0.00 0.00 0.00; O 0.63 0.82 0.61; O -0.58 -0.89 -0.59; Zn 0.38 -0.63 1.95; Zn -0.20 0.21 -2.12; Zn 2.57 0.50 0.19; Zn 0.68 -2.43 -0.88; In -0.70 2.18 1.56; O 2.42 -1.52 0.45; O -0.57 2.11 -2.10; In -2.91 -0.71 -0.50; O -0.72 -2.19 2.03; O -0.83 0.54 3.03", "imaginary_wavenumber_cm⁻¹": 570, "over_the_lowest_site_eV": {"r²SCAN": 1.35, "HSE06": 1.39, "DD-PBE0": 1.41, "HISS": 1.54}, "prefactor_from_r²SCAN's_lowest_site_THz": {"100 °C": 4300.0, "200 °C": 2600.0, "300 °C": 1900.0, "400 °C": 1500.0}, "share_of_the_network's_resistance_in_r²SCAN": {"100 °C": "27%", "400 °C": "24%"}}, {"step": "the proton moves to another O, with its O–H bond whole at the top", "top": "a saddle", "sites": ["In3", "In2GaZn"], "H_moves_Å": 0.84, "film's_change": {"furthest_move": "In by 1.15 Å", "move_over_0.5_Å": "1 In and 1 O", "bonds_broken": "3 In–O", "bonds_made": "2 In–O"}, "hydrogen": [{"nearest_O_Å": 1.013, "next_O_Å": 1.56, "between_those_O_Å": 2.57, "nearest_O's_metals": "Ga at 1.93 Å (5 O), Zn at 1.95 Å (4 O)", "Bader_charge_e": 0.6}], "imaginary_wavenumber_cm⁻¹": 61, "over_the_lowest_site_eV": {"r²SCAN": 1.2, "HSE06": 1.14, "DD-PBE0": 1.14, "HISS": 1.15, "HSE06, relaxed": 1.15}, "prefactor_from_r²SCAN's_lowest_site_THz": {"100 °C": 37.0, "200 °C": 45.0, "300 °C": 52.0, "400 °C": 57.0}, "share_of_the_network's_resistance_in_r²SCAN": {"100 °C": "17%", "400 °C": "13%"}}, {"step": "the proton moves to another O", "top": "a saddle", "sites": ["InZn2", "In3Zn"], "film's_change": {"furthest_move": "Zn by 0.73 Å", "move_over_0.5_Å": "1 Zn", "bonds_made": "1 In–O and 1 Zn–O"}, "hydrogen": [{"nearest_O_Å": 1.161, "between_those_O_Å": 2.4, "nearest_O's_metals": "Zn at 2.10 Å (4 O), In at 2.19 Å (5 O), In at 2.33 Å (6 O)", "Bader_charge_e": 0.59}], "atoms_within_3.5_Å_of_the_moving_H_xyz": "H 0.00 0.00 0.00; O 0.00 1.01 0.57; O 0.21 -0.74 -1.06; In 0.70 1.34 -1.47; In 0.50 -1.03 2.23; Zn -1.76 0.99 1.71; Zn -1.32 -1.56 -1.80; Zn 1.28 -2.43 -0.85; O -2.33 -1.83 -0.14; O 1.89 -2.07 1.04; O 2.70 0.69 -1.23; O -1.50 -0.70 2.62; O 1.64 0.51 2.87; In 0.93 2.37 2.21", "imaginary_wavenumber_cm⁻¹": 906, "over_the_lowest_site_eV": {"r²SCAN": 1.35, "DD-PBE0": 1.4, "HISS": 1.53, "HSE06, relaxed": 1.34}, "prefactor_from_r²SCAN's_lowest_site_THz": {"100 °C": 10000.0, "200 °C": 6100.0, "300 °C": 4400.0, "400 °C": 3600.0}, "share_of_the_network's_resistance_in_r²SCAN": {"100 °C": "16%", "400 °C": "13%"}}, {"step": "the film rearranges about the defect", "top": "a saddle", "sites": ["Zn3"], "H_moves_Å": 0.14, "film's_change": {"furthest_move": "O by 1.06 Å", "move_over_0.5_Å": "3 O and 1 Zn", "bonds_broken": "3 Zn–O", "bonds_made": "1 In–O and 2 Zn–O"}, "hydrogen": [{"nearest_O_Å": 0.985, "next_O_Å": 1.87, "between_those_O_Å": 2.66, "nearest_O's_metals": "Zn at 2.02 Å (5 O), Zn at 2.10 Å (4 O), Zn at 2.12 Å (5 O)", "Bader_charge_e": 0.6}], "atoms_within_3.5_Å_of_the_moving_H_xyz": "H 0.00 0.00 0.00; O -0.27 -0.49 0.81; O -0.91 0.99 -1.30; Zn -2.24 -0.01 0.22; Zn 0.48 1.12 1.92; Zn 0.38 -2.29 0.15; O 1.95 1.45 0.56; O -0.34 -1.86 -2.08; Ga -1.43 -0.40 -2.39; O 2.18 -1.91 -0.75; O 2.12 0.68 -2.24; In 1.76 2.50 -1.25; O -2.85 -1.04 -1.36; In 3.30 0.00 -0.63; Ga 1.43 -1.97 -2.49", "imaginary_wavenumber_cm⁻¹": 127, "over_the_lowest_site_eV": {"r²SCAN": 1.32}, "prefactor_from_r²SCAN's_lowest_site_THz": {"100 °C": 140.0, "200 °C": 190.0, "300 °C": 240.0, "400 °C": 280.0}, "share_of_the_network's_resistance_in_r²SCAN": {"100 °C": "1%", "400 °C": "0%"}, "sets_the_barrier_in": ["r²SCAN", "HSE06", "DD-PBE0", "HISS", "HSE06, relaxed"]}], "long-range_barrier_eV": {"r²SCAN": 1.32}, "its_range_across_methods": {"eV": 0.08, "percent_of_their_mean": 6}, "that_barrier_plus_the_lowest_site's_formation_energy_eV": {"r²SCAN": -0.28, "HSE06": -0.17, "DD-PBE0": 0.17, "HISS": 0.12, "HSE06, relaxed": -0.12}, "level_(+1/−1)_between_the_lowest_forms,_with_H⁻_alone_at_−1,_from_the_conduction_edge_eV": {"DD-PBE0": 0.81, "HISS": 0.88, "HSE06, relaxed": 1.11}, "that_level_with_the_lower_of_H⁻_and_a_hydroxyl_beside_two_trapped_electrons_eV": {"r²SCAN": 0.96, "HSE06": 0.78, "DD-PBE0": 0.42, "HISS": 0.46, "HSE06, relaxed": 0.75}, "methods_agree_on_that_one's_sign": true, "diffusivity": {"100 °C": {"log10_of_D_in_cm²/s": {"r²SCAN": -17.7, "HSE06": -17.6, "DD-PBE0": -17.7, "HISS": -18.5, "HSE06, relaxed": -17.6}, "range_in_decades": 1.0, "log10_of_D_at_the_edge": "the same", "proton's_over_deuteron's_in_r²SCAN": 1.6}, "200 °C": {"log10_of_D_in_cm²/s": {"r²SCAN": -14.4, "HSE06": -14.2, "DD-PBE0": -14.3, "HISS": -14.6, "HSE06, relaxed": -14.2}, "range_in_decades": 0.5, "log10_of_D_at_the_edge": "the same", "proton's_over_deuteron's_in_r²SCAN": 1.4}, "300 °C": {"log10_of_D_in_cm²/s": {"r²SCAN": -12.2, "HSE06": -12.0, "DD-PBE0": -12.1, "HISS": -12.2, "HSE06, relaxed": -12.0}, "range_in_decades": 0.2, "log10_of_D_at_the_edge": "the same"}, "400 °C": {"log10_of_D_in_cm²/s": {"r²SCAN": -10.7, "HSE06": -10.5, "DD-PBE0": -10.5, "HISS": -10.5, "HSE06, relaxed": -10.5}, "range_in_decades": 0.2, "log10_of_D_at_the_edge": "the same"}}, "Arrhenius_fit_of_D": {"log10_of_D0_in_cm²/s": {"r²SCAN": -1.9, "HSE06": -1.7, "DD-PBE0": -1.6, "HISS": -0.5, "HSE06, relaxed": -1.7}}, "notes": ["The defect was undone at 53 minima of charge +1, and gains of up to 0.12 eV were added back at 12 of all 368.", "At 540 eV, 1 of the search's low minima became the same structure as another, which is counted once.", "At 1 of these sites and saddles the modes failed, or didn't suit a minimum or a saddle, so the others' stand in.", "At 1 of the converged sites and tops the run in relaxed HSE06 failed or moved away, so the HSE06 single point stands in, plus the others' mean change on relaxing."], "run_times": ["rough r²SCAN relaxations of a search, in our DFT code, 4 runs (161 atoms): 33 to 81 s each on 8 vCPUs (AMD EPYC).", "rough r²SCAN searches for saddles, from guesses or nudged elastic bands, with their descents, in our DFT code, 118 runs (162 atoms): 22 to 142 s each on one H200.", "rough r²SCAN relaxations of a search, in our DFT code, 54 runs (161 atoms): 7 to 20 s each on one H200.", "rough r²SCAN searches for saddles, from guesses or nudged elastic bands, with their descents, in our DFT code, 2 runs (162 atoms): 39 to 76 s each on one H100.", "rough r²SCAN relaxations of a search, in our DFT code (161 atoms): 19 s on one H100.", "rough r²SCAN nudged elastic bands with twice the images, and their saddles and descents, in our DFT code (162 atoms): 32 s on one H200.", "rough r²SCAN searches for saddles, from guesses or nudged elastic bands, with their descents, in our DFT code, 11 runs (162 atoms): 54 to 399 s each on 8 vCPUs (AMD EPYC).", "r²SCAN relaxation and single point, in our DFT code, 6 runs (162 atoms): 13 to 22 s each on one H200.", "single points in HSE06, DD-PBE0, HISS, with the search for lower states, in our DFT code, 14 runs (162 atoms): 36 to 63 s each on one H200.", "HSE06 relaxation and single point, in our DFT code, 6 runs (162 atoms): 21 to 32 s each on one H200.", "the whole cell's rough r²SCAN force constants, by finite differences, in our DFT code, 13 runs (162 atoms): 117 to 197 s each on one H200.", "r²SCAN saddle search and single point, in our DFT code, 9 runs (162 atoms): 15 to 23 s each on one H200.", "HSE06 saddle search and single point, in our DFT code, 9 runs (162 atoms): 26 to 61 s each on one H200.", "the whole cell's rough r²SCAN force constants, by finite differences, in our DFT code (162 atoms): 156 s on one H100.", "single points in HSE06, DD-PBE0, HISS, with the search for lower states, in our DFT code (162 atoms): 65 s on one H100.", "the molecule H₂ in each method, in our DFT code (2 atoms): 104 s on one H200."]}